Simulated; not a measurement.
{"formula": "AgAl2OCl5", "space_group": "Pbca", "property": "Bader charges", "method": {"name": "r²SCAN, with Bader's analysis of the density", "program": "our DFT code", "known_error": "In our tests on over 100 crystals, our DFT code's and VASP's mean charges of an element differed by 0.01 e in the median, and by about 0.3 e at most, in perchlorates, where our DFT code's match a calculation with all the electrons."}, "notes": ["A Bader charge is not an oxidation state: in a salt it's usually smaller, and in an alloy it also counts how the atoms share the space.", "Our own script averages the atoms' charges, and gives any maximum of the density on a bond between two like atoms of a non-metal or metalloid to those atoms.", "The remaining notes are on the crystal's structure and ground state.", "r²SCAN puts Cu's and Ag's filled d levels too high, so such a compound's gap is typically 1 to 2 eV too narrow, and can close."], "structure": {"cell": {"a": 11.295, "b": 12.349, "c": 13.056}, "sites": [["Ag", "8c", 0.0203, 0.154, 0.1938], ["Al", "8c", 0.0156, 0.6056, 0.0011], ["Al", "8c", 0.2085, 0.0401, 0.6368], ["O", "8c", 0.0882, 0.0111, 0.5544], ["Cl", "8c", 0.0568, 0.2116, 0.3869], ["Cl", "8c", 0.1178, 0.6883, 0.8893], ["Cl", "8c", 0.1295, 0.0181, 0.0711], ["Cl", "8c", 0.1781, 0.5327, 0.2834], ["Cl", "8c", 0.2164, 0.2131, 0.6454]], "relaxed_in": "r²SCAN", "starting_structure": "a measured one from the Crystallography Open Database"}, "values": {"mean_charges_e": {"Ag": 0.64, "Al": 2.5, "O": -1.73, "Cl": -0.78}, "mean_basin_volumes_Å3": {"Ag": 22.2, "Al": 4.2, "O": 18.4, "Cl": 34.6}}, "ground_state": {"method": "r²SCAN", "program": "our DFT code", "energy_above_hull_meV_per_atom": 4, "magnetic_order": "none"}, "notes_on_the_results": {"notes": ["The basins leave out 3% of the cell, where the density is under 0.001 electrons per bohr³."]}, "run_times": {"this_property": ["Our DFT code, r²SCAN single point with Bader charges (72 atoms, 36 k-points): 39 s on 16 vCPUs (AMD EPYC)."]}}